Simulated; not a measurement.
{"formula": "CuInW2O8", "space_group": "C2/c", "property": "point defect", "of": {"defect": "N on O's site", "site": ["O", "8f", 0.1419, 0.0502, 0.0563]}, "method": {"name": "r²SCAN supercell at one k-point, searched from several starting structures in PBEsol, corrected for its size, and set against HSE06's band edges", "program": "VASP 6.6.1, with our DFT code for the band edges and the permittivity, and pydefect 0.10.1 for the correction", "known_error": "Twenty-four acceptors' levels were 0.26 eV from measured ones on average, and mostly too deep; formation energies were 0.5 eV off for Schottky and Frenkel pairs, nearly all in halides, and a like calculation of neutral oxygen vacancies was 0.8 eV off."}, "notes": ["N₂ and O₂ are taken as no richer than at 1000 K and 1 bar, and all else is at 0 K.", "Only the nearest neighbours are listed, so longer bonds may be left out.", "The remaining notes are on the crystal's structure and ground state.", "r²SCAN puts Cu's and Ag's filled d levels too high, so such a compound's gap is typically 0.8 to 1.5 eV too narrow, and can close."], "values": {"host_band_gap_eV": 1.68, "stable_charges": [0, -1], "transition_levels": [{"charges": "0/-1", "above_valence_band_eV": 0.09, "below_conduction_band_eV": 1.59, "kind": "shallow acceptor"}], "formation_energy_with_fermi_level_at_valence_band_top_eV": {"0": 3.14, "-1": 3.23}, "formation_energy_with_fermi_level_in_mid_gap_eV": 2.39, "growth_for_these_energies": {"favours_the_defect": "most", "chemical_potentials_from_elements_at_0_K_eV": {"N": -1.03, "O": -1.74}, "in_equilibrium_with": ["elemental Cu", "N₂ gas at 1000 K and 1 bar", "solid WO₃ from the Materials Project", "solid In₂WO₆ (structure by analogy)"]}}, "structure": {"cell": {"a": 9.583, "b": 11.667, "c": 4.97, "beta": 91.46}, "sites": [["Cu", "4e", 0, 0.1554, 0.25], ["In", "4e", 0, 0.6619, 0.25], ["W", "8f", 0.2412, 0.0883, 0.7474], ["O", "8f", 0.1187, 0.1877, 0.5963], ["O", "8f", 0.1292, 0.3178, 0.1024], ["O", "8f", 0.1454, 0.4474, 0.5618], ["O", "8f", 0.1419, 0.0502, 0.0563]], "relaxed_in": "r²SCAN", "starting_structure": "a measured one from the Crystallography Open Database"}, "ground_state": {"method": "r²SCAN", "program": "our DFT code", "energy_above_hull_meV_per_atom": 0, "magnetic_order": "none"}, "notes_on_the_results": {"notes": ["Charges from +1 to −1 were calculated, in a supercell of 96 atoms whose images lie 9.9 Å apart. There, at one mean-value k-point, away from Γ, VASP relaxed ten defect structures with PBEsol, and then, with r²SCAN, the best at each charge that the defect held. A relaxation stops, often at its first step in the second functional, once it is predicted to gain under 4 meV more in the first or 8 meV in the second, and that gain is counted. One that runs out of steps may have up to 50 meV left. The size correction (after Kumagai and Oba) uses a static permittivity of 14 to 22 by axis. Of three sites it is on the one that is lowest at a charge of −1, by 0.06 and 0.17 eV in PBEsol. Its other charges were started only there, and on another site its levels may differ. Of the four sites that O has, only three were calculated.", "Aligned by the mean electrostatic potential, HSE06's valence-band top lies 0.67 eV below r²SCAN's, and its conduction-band bottom 0.21 eV above r²SCAN's, whose gap is 0.80 eV with the supercell's settings. These values leave out spin–orbit coupling, which hardly changes the ground state's gap. Unless it is said below, a deep level stays put while those edges move, so its depth changes by that edge's shift.", "The level (0/−1) is shallow: no deeper state of its hole was found by a search that began in PBEsol, and a hydrogen-like model with a calculated band mass of 2.1 free-electron masses binds it by roughly 0.09 eV.", "At a charge of −1, it has 2 W at 1.84 to 2.02 Å and 1 Cu at 1.93 Å, where O had 2 W at 1.88 to 2.09 Å and 1 Cu at 2.09 Å."]}, "run_times": {"this_property": ["Our DFT code, r²SCAN single point (24 atoms, 36 k-points): 14 s on 4 vCPUs (AMD EPYC).", "Our DFT code, HSE06 single point with band energies (24 atoms, 54 k-points, bands at 4 k-points): 4.3 min on 16 vCPUs (AMD EPYC).", "Our DFT code, r²SCAN single point with band energies (24 atoms, 90 k-points, bands at 4 k-points): 10 s on 16 vCPUs (AMD EPYC).", "Our DFT code, r²SCAN DFPT Γ-point phonons, permittivity and Born charges with their ground state (24 atoms, 80 k-points, further k-points of its own for the field's response): 4.9 min on 16 vCPUs (AMD EPYC).", "pydefect, finite-size charge corrections, 10 runs: 2 to 3 s each on 4 vCPUs, summing to 22 s.", "Its runs, timed or not, include those on the perfect crystal, and any on an element, but not those behind its hull of competing phases."]}}